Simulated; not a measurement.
{"formula": "Mn4Se3S2", "space_group": "C2/m", "property": "plasma frequency and Fermi velocity", "method": {"name": "r²SCAN", "program": "The DFT code and BoltzTraP2 26.3.1", "known_error": "In our tests on 28 metals, its plasma frequencies missed the measured ones by 13% in the median and were mostly too high, most of all in the magnets Fe and FeSn, at 1.7 and 2.6 times the measured."}, "notes": ["BoltzTraP2 interpolated the bands from 3258 irreducible k-points. The sums over the Fermi surface are at 300 K, without spin–orbit coupling. The plasma frequency is Drude's, unscreened. All electrons are taken to have one mean free path λ, which isn't calculated. Correlations that make electrons heavier are left out.", "These are the figures of the magnetic order that is given, and can change much with that order.", "The remaining notes are on the crystal's structure and ground state.", "Without a U, r²SCAN can turn an insulating sulfide or selenide with moments into a metal, as r²SCAN did GaV₄S₈ in our tests, though most such metals had no gap in HSE06 either.", "r²SCAN can give a metal moments that are too large, or that the real one lacks, and can choose the wrong order.", "r²SCAN's large moments on Mn made several metals' volumes over 5% too large in our tests."], "structure": {"cell": {"a": 12.383, "b": 3.712, "c": 9.163, "beta": 122.37}, "sites": [["Mn", "4i", 0.2061, 0, 0.324], ["Mn", "4i", 0.4021, 0, 0.1107], ["Se", "2a", 0, 0, 0], ["Se", "4i", 0.1994, 0, 0.7986], ["S", "4i", 0.3923, 0, 0.6144]], "relaxed_in": "r²SCAN", "starting_structure": "a calculated one from the Alexandria database"}, "values": {"plasma_frequency_eV": 2.5, "rms_fermi_velocity_1e5_m_per_s": 3.89, "resistivity_times_mean_free_path_1e-16_ohm_m2": 32.7, "lowest_plasma_frequency_eV": 1.77, "highest_plasma_frequency_eV": 2.83, "resistivity_times_mean_free_path_along_best_axis_1e-16_ohm_m2": 25.0, "resistivity_times_mean_free_path_along_worst_axis_1e-16_ohm_m2": 61.9}, "ground_state": {"method": "r²SCAN", "program": "dft", "energy_above_hull_meV_per_atom": 54, "magnetic_order": "antiferromagnetic"}, "notes_on_the_results": {"notes": ["The plasma frequency is 2.83 eV along b, 2.76 at 19° from the normal to the ab plane and 1.77 at 19° from a, with a root mean square of 2.50. On their own k-mesh, these sums have 0.31 states per eV and atom at the Fermi level.", "The resistivity times λ is 25.0 × 10⁻¹⁶ Ω m² along b, 28.1 at 19° from the normal to the ab plane and 61.9 at 19° from a, with a harmonic mean of 32.7."]}, "run_times": {"this_property": ["r²SCAN single point with band energies, 18 runs (18 atoms, 270 k-points, spin-polarised): from 28 s (bands at 64 k-points) to 1.9 min (bands at 320 k-points) on 16 vCPUs (AMD EPYC), summing to 27 min.", "BoltzTraP2, band interpolation and Boltzmann transport, 4 runs (18 atoms, 10 bands): from 3 s (64 irreducible k-points) to 8 s (1,200 irreducible k-points) on 4 vCPUs (AMD EPYC), summing to 17 s.", "BoltzTraP2, band interpolation and Boltzmann transport (18 atoms, 10 bands, 3,258 irreducible k-points): 37 s on 32 vCPUs (AMD EPYC).", "Together these used 7.6 vCPU-hours."]}}